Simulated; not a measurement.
{"formula": "NdVO4", "space_group": "I4_1/amd", "property": "the band gap in LAK, TASK, mTASK or HLE17, semilocal stand-ins for a hybrid", "method": {"name": "a meta-GGA made for gaps, starting from the crystal as relaxed in r²SCAN", "program": "VASP 6.6.1", "settings": {"functional": "TASK"}, "run_in": "TASK", "in_general": "Each meta-GGA is self-consistent on the ground state's structure and magnetic order, without spin–orbit coupling. In our tests against measured gaps, mean errors for s–p semiconductors and wide-gap insulators were: TASK +0.1 and −0.5 eV, mTASK +0.4 and +0.5, LAK −0.2 and −2.4, HLE17 −0.3 and −1.7, and r²SCAN −0.6 and −2.5. All were low for oxides with empty d shells, and TASK averaged −0.7 in oxides and fluorides. VASP gives the levels, and our own scripts find the band edges. Any check in GPAW calls Libxc through a wrapper of our own for LAK and HLE17, and makes some of its PAW files afresh.", "caveats": ["Our PAW files hold the 4f electrons of Nd in the core, as those of a trivalent ion, so its 4f moments and levels are left out unless a method treats that shell by name."]}, "structure": {"origin_choice": 2, "cell": {"a": 7.362, "c": 6.437}, "sites": [["Nd", "4a", 0, 0.75, 0.125], ["V", "4b", 0, 0.25, 0.375], ["O", "16h", 0, 0.0708, 0.2062]], "relaxed_in": "r²SCAN", "starting_structure": "a measured one from the Crystallography Open Database"}, "values": {"band_gap_in_TASK_in_eV": 3.92, "excess_of_the_least_direct_gap_over_the_band_gap_in_TASK_in_eV": 0}, "notes_on_the_results": {"notes": ["Band gap in TASK, by VASP, on the structure that r²SCAN gave: 3.92 eV, direct, at Γ.", "Band gap in r²SCAN itself, by our DFT code in the ground state: 3.38 eV, direct, at Γ."]}, "run_times": {"this_calculation": ["VASP, TASK ground state and band-edge search (12 atoms, 45 k-points): 3.5 min on 16 vCPUs (Intel Xeon)."]}}